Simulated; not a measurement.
{"film": "amorphous In–Ga–Zn oxide (In:Ga:Zn = 2:2:1)", "defect": "one added H", "method": "Plane-wave PAW DFT in VASP 6.6.1, with the potentials In_d, Ga_d_GW, Zn, O and H, at 450 eV, in a periodic amorphous cell of about 72 metal atoms, made self-consistent at the one k-point (¼, ¼, ¼). Each run begins with a rough one in PBEsol, which in a charged cell gives a BRMIX warning, as it starts from neutral atoms. Every run is a single point at a structure that r²SCAN relaxed in our DFT code, in a cell that a learned potential had quenched. A defect's structure is a minimum from a search about one site. It needn't be the lowest there, nor its charge the stable one. The cell has one defect for about 100 O, and a uniform background cancels any charge. Its O are matched to the perfect film's by the least movement, which also names any vacant site, and a distance from the defect is from the nearest of that site and its H. r²SCAN and LAK are meta-GGAs, and HSE06 is a screened hybrid. A quadrupole coupling, as NMR sees it, is C_Q = eQV_zz/h, where V_zz is the largest principal value in size of the electric field gradient at the nucleus, with the atoms at rest and no spin. η is that tensor's asymmetry, from 0 to 1, and near 1 the sign of C_Q means little. Q is 2.85783 for ²H, −25.58 for ¹⁷O, 772 for ¹¹⁵In, 107 for ⁷¹Ga and 122 for ⁶⁷Zn, in mb (Pyykkö, Mol. Phys. 116, 1328, 2018), the last good to 8%. The cores are frozen, so their polarisation is left out. The atoms described are any H, any hydroxyl's O, the nearest metal to any H on metal and, where electrons are trapped, the nearby metal or pair of metals whose spheres gain most s electrons in r²SCAN. Beside an H, those must also match the metals that hold the electrons in our DFT code. If that leaves no O or no metal, the most changed one is added, which is that within 4 Å whose 1s level the defect moves most, up or down. In, Ga and Zn count as bonded to O within 2.65, 2.35 and 2.5 Å, and to H within 2.45, 2.2 and 2.25, and H to O within 1.3.", "film's_making": "The film is modelled by 8 cubic, periodic and stoichiometric cells of 168 atoms, with no surface and no hydrogen of their own. A learned potential cooled each from a melt, at 10 K/ps from 1,900 to 700 K, at no pressure. r²SCAN relaxed the cells to zero pressure, though a cube keeps a shear stress of about 1 GPa, and aged them: it put a vacancy (neutral, and +2) or a proton at each O, or a hydride beside each metal atom, relaxed, undid that and relaxed again, and kept any form that was over 0.04 eV lower with no O–O or metal–metal bond. A wider search can still find lower ones. A sputtered or ALD film isn't made so, and its structure may differ.", "known_errors": "Against PySCF's r²SCAN with all electrons in 11 small molecules, the gradients at In, Ga and Zn were on average 10 to 12% too small with the usual potentials, and 2 to 4% with semicore ones, which free the next s and p shells. With either they were about 4% too small at O, and 3% too large at H. In four cells of amorphous InGaZnO₄, semicore potentials raised In's by 10%, Ga's by 9% and Zn's by 4%. No value here is corrected for that. In five defects' cells with the usual potentials, a cutoff of 600 eV or four k-points moved an element's in r²SCAN by under 1% on average. No larger cell was tried, and no second code has repeated a film.", "lab_check": "Against seven measured couplings of Zn, Ga and O in crystalline oxides and hydroxides, r²SCAN's median miss was 20%, which misses our bar of 15%, LAK's 20% and HSE06's 18%. r²SCAN's were 20 to 26% too small at three Ga, 43% at the one Zn, and up to 17% too large at three O. With semicore potentials, which we tried afterwards, its median miss was 18%. We found none at In or H, or in a film.", "series": "Quadrupole couplings: added H atoms in amorphous In–Ga–Zn oxide (In:Ga:Zn = 2:2:1)", "cell": {"name": "cell 5, site 90", "atoms_with_no_defect": "In28 Ga28 Zn14 O98", "side_Å": 12.82, "film's_density_g/cm³": 5.88}, "charge": "+1", "hydrogen_is": "a hydroxyl", "atoms_within_4_Å_of_the_defect_or_described_below,_by_their_numbers_in_this_cell,_xyz_in_Å": "H 168: 0.00 0.00 0.00; O 154: 0.75 -0.24 0.59; O 102: -1.04 0.63 -1.19; Zn 62: 1.52 1.59 0.73; Zn 60: -0.76 -1.08 -2.12; In 12: 0.16 -0.70 2.61; O 106: 1.50 2.02 -1.27; Ga 36: -0.21 2.03 -1.99; O 80: 0.03 2.52 1.47; Ga 45: -2.91 -0.01 -0.89; O 81: -2.24 -1.76 -1.13; Zn 56: 2.14 0.14 -2.21; O 90: -1.64 -1.91 1.88; O 147: -2.99 0.82 0.80; Ga 52: -1.78 2.13 1.66; O 167: 1.03 -1.67 -2.58; Zn 61: -1.57 -2.98 0.24; O 76: -1.54 0.64 2.96; O 156: 3.36 -0.47 -0.81; O 145: 1.71 -2.09 2.38; Ga 29: -2.89 -0.53 2.17; In 11: 3.23 -1.28 1.13; O 96: 0.21 -3.69 -0.07; O 104: 3.35 1.46 1.21; O 130: 1.56 0.62 3.51", "about_this_form": ["The film doesn't go back once this defect is undone, so its changes include a lasting rearrangement."], "nuclei": [{"nucleus": "²H of atom 168", "is": "a hydroxyl's H", "neighbours_(and_how_many_O_each_metal_has)": "nearest O at 0.986 and 1.70 Å; its O has Zn at 1.99 Å (4 O), In at 2.15 Å (6 O)", "C_Q_MHz": {"r²SCAN": 0.227, "LAK": 0.225, "HSE06": 0.227}, "η": {"r²SCAN": 0.01, "LAK": 0.01, "HSE06": 0.01}}, {"nucleus": "¹⁷O of atom 154", "is": "a hydroxyl's O", "neighbours_(and_how_many_O_each_metal_has)": "Zn at 1.99 Å (4 O), In at 2.15 Å (6 O); H at 0.986 Å", "from_the_defect_Å": 0.99, "in_the_perfect_film": "Zn at 1.96 Å (4 O), Zn at 1.97 Å (4 O), In at 2.18 Å (6 O), In at 2.23 Å (5 O)", "moved_from_there_Å": 0.29, "in_the_perfect_film_in_r²SCAN": {"C_Q_MHz": -1.98, "η": 0.69}, "C_Q_MHz": {"r²SCAN": -5.11, "LAK": -5.35, "HSE06": -5.18}, "η": {"r²SCAN": 0.37, "LAK": 0.32, "HSE06": 0.4}}, {"nucleus": "⁶⁷Zn of atom 60", "is": "the most changed metal within 4 Å", "neighbours": "O at 1.90, 1.94, 1.97 and 2.01 Å; nearest metal Ga at 2.67 Å", "from_the_defect_Å": 2.49, "in_the_perfect_film": "O at 1.95, 1.96, 1.98 and 2.01 Å; nearest metal Ga at 2.77 Å", "moved_from_there_Å": 1.34, "in_the_perfect_film_in_r²SCAN": {"C_Q_MHz": 18.9, "η": 0.68}, "C_Q_MHz": {"r²SCAN": -22.7, "LAK": -22.9, "HSE06": -23.8}, "η": {"r²SCAN": 0.38, "LAK": 0.38, "HSE06": 0.38}}], "other_atoms_within_4_Å": {"columns": "the atom (and its neighbours), its distance from the defect in Å, C_Q in MHz in the perfect film in r²SCAN, the same here in r²SCAN, LAK and HSE06, and η here in r²SCAN", "rows": ["O 102 (Ga2Zn) 1.70 -4.21 -3.59 -3.42 -3.74 0.88", "Zn 62 (4 O) 2.32 -13.8 -20.2 -20.5 -21.1 0.33", "In 12 (6 O) 2.70 -131 -108 -108 -115 0.40", "O 106 (InGaZn2) 2.82 2.56 2.60 2.51 2.70 0.71", "Ga 36 (4 O) 2.86 25.1 21.4 21.5 22.3 0.29", "O 80 (Ga2Zn) 2.91 5.81 5.77 5.42 5.97 0.29", "Ga 45 (5 O) 3.04 8.1 -10.3 -10.3 -10.7 0.46", "O 81 (InGaZn2, was GaZn2) 3.06 -3.48 2.27 2.19 2.35 0.93", "Zn 56 (4 O) 3.08 -20.1 -20.6 -21.0 -21.0 0.26", "O 90 (In2GaZn) 3.14 2.35 2.49 2.37 2.54 0.84", "O 147 (Ga3) 3.20 4.83 5.06 4.76 5.24 0.51", "Ga 52 (5 O) 3.23 12.2 10.9 11.1 11.4 0.55", "O 167 (InGaZn2) 3.24 3.17 1.99 1.85 2.13 0.46", "Zn 61 (4 O) 3.38 -11.4 17.6 18.0 17.9 0.66", "O 76 (In2Ga2) 3.40 -2.05 -2.17 -2.02 -2.25 0.37", "O 156 (InGaZn2) 3.49 -1.62 -2.35 -2.21 -2.45 0.35", "O 145 (In2Ga) 3.60 -3.31 3.51 3.20 3.69 0.66", "Ga 29 (5 O) 3.65 -10.8 -10.7 -10.8 -11.0 0.39", "In 11 (5 O) 3.66 171 332 329 347 0.52", "O 96 (In2GaZn) 3.70 1.47 -1.53 -1.43 -1.56 0.89", "O 104 (GaZn2) 3.85 2.89 2.69 2.48 2.82 0.73", "O 130 (InGaZn) 3.89 3.91 3.84 3.63 4.00 0.54"]}, "run_times": ["r²SCAN ground state, with core levels and field gradients, in VASP, 2 runs (168 to 169 atoms): 591 to 788 s each on 16 vCPUs (AMD EPYC, Intel Xeon).", "LAK ground state, with core levels and field gradients, in VASP (169 atoms): 899 s on 16 vCPUs (AMD EPYC).", "HSE06 ground state, with core levels and field gradients, in VASP (169 atoms): 3,922 s on 16 vCPUs (Intel Xeon)."]}